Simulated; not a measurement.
{"formula": "MnScInS3", "space_group": "Pnma", "property": "altermagnetism and spin splitting", "method": {"name": "r²SCAN", "program": "dft", "known_error": "Its classing of a given order agreed with a second analysis for all 137 antiferromagnets in our tests, so it is as sure as the calculated order and structure."}, "notes": ["The remaining notes are on the crystal's structure and ground state.", "r²SCAN can choose the wrong magnetic order, or give one to a crystal that really has none."], "caution": "The crystal's structure or ground state is in some doubt; see the notes after the results.", "structure": {"cell": {"a": 8.94, "b": 3.739, "c": 15.248}, "sites": [["Mn", "4c", 0.2303, 0.25, 0.1369], ["Sc", "4c", 0.3436, 0.25, 0.4387], ["In", "4c", -0.0031, 0.25, 0.6644], ["S", "4c", 0.2067, 0.25, 0.2927], ["S", "4c", 0.3259, 0.25, 0.9894], ["S", "4c", 0.4569, 0.25, 0.6017]], "relaxed_in": "r²SCAN", "starting_structure": "a calculated one from the Open Quantum Materials Database"}, "values": {"is_altermagnet": false, "largest_spin_moment_within_a_sphere_μB": 4.1, "best_other_order_less_best_altermagnet_meV_per_magnetic_atom": -57}, "ground_state": {"method": "r²SCAN", "program": "dft", "energy_above_hull_meV_per_atom": 79, "magnetic_order": "antiferromagnetic"}, "notes_on_the_results": {"notes": ["In the calculated order, spins are opposed in all of the Mn–Mn pairs at 3.74 Å. The real crystal's pattern can be another.", "It isn't an altermagnet, since a translation takes one spin's atoms to the other's, which makes the two spins' bands the same at every k-point. Of the orders that were searched, the best altermagnet lies 57 meV per Mn higher. That compares the best order of each sort on the structure and k-points of the search's rougher runs, and so leaves out what each gains by relaxing.", "The remaining notes are on the crystal's structure and ground state.", "Without a U, the gap in r²SCAN of a compound with moments on an open d shell can be several times too narrow."]}}